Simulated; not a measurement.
{"formula": "LaHf4Se8", "space_group": "R-3m", "property": "optical response and colour of a metal", "method": {"name": "r²SCAN+rVV10", "program": "dft", "known_error": "In our tests on 21 metals, its reflectance near 633 nm missed the measured one by 4 percentage points in the median, but by 19 to 28 in copper, TiN and AuAl₂, and in an earlier test by 38 in VN."}, "notes": ["The spectrum is that of independent particles, without local fields or spin–orbit coupling. The free electrons' damping isn't calculated, but taken as 0.1 eV. The transitions between bands are smeared by 0.1 eV, and their lifetimes, which would smooth peaks and dips, are left out.", "A reflectance is a flat surface's at normal incidence, and the colour is that of its mirror reflection in daylight. They and ε are means over polarisations. The film is free-standing and has that mean ε, and the sunlight is AM1.5G. The sphere is far smaller than the wavelength, and a value for a range is a mean over photon energy.", "r²SCAN+rVV10 misplaces the f levels of La, so the transitions from or to them are unreliable.", "The lowest plasmon is taken as the first energy at which ε₁ rises through zero with an ε₂ under 2, or under 5 if that zero is sharp. The strongest peak of energy loss can lie far higher."], "structure": {"cell": {"a": 7.498, "c": 20.905}, "sites": [["La", "3a", 0, 0, 0], ["Hf", "3b", 0, 0, 0.5], ["Hf", "9d", 0.5, 0, 0.5], ["Se", "6c", 0, 0, 0.2416], ["Se", "18h", 0.1616, 0.8384, 0.5765]], "relaxed_in": "r²SCAN+rVV10", "starting_structure": "a calculated one from the Alexandria database"}, "values": {"unscreened_plasma_energy_of_free_electrons_eV": 3.33, "least_unscreened_plasma_energy_over_polarisations_eV": 1.39, "polarisation_of_plasmon_and_onset": "across c", "lowest_plasmon_eV": 1.47, "interband_onset_eV": null, "width_of_clear_window_above_plasmon_eV": 0.55, "reflectance_percent": {"450 nm": 38, "550 nm": 35, "633 nm": 25, "650 nm": 23}, "permittivity_at_633_nm": {"ε1": 9.1, "ε2": 1.5}, "interband_ε2": {"0.5 eV": 15, "0.75 eV": 4.3, "1 eV": 1.2, "1.25 eV": 0.55, "1.5 eV": 0.38, "2 eV": 1.7, "3 eV": 4.6, "5 eV": 6.7}, "colour_CIELAB": {"L*": 65, "a*": -11, "b*": -4, "C*": 12}, "sunlight_absorbed_by_an_opaque_piece_percent": 62, "daylight_through_a_10_nm_film_percent": 48, "width_of_hyperbolic_range_eV": 0.81, "absorption_of_a_small_sphere_in_water_um2_per_um3": {"400 to 700 nm": 15, "700 to 1350 nm": 14}, "mean_interband_ε2_from_800_to_2500_nm": 3.3}, "ground_state": {"method": "r²SCAN+rVV10", "program": "dft", "energy_above_hull_meV_per_atom": 27, "magnetic_order": "none"}, "notes_on_the_results": {"notes": ["The free electrons' plasma energy is 3.33 eV (4.0 across c and 1.4 along c). The plasmon is given for light polarised across c, where the crystal conducts best. With the transitions between bands, the lowest plasmon lies at 1.47 eV, where that polarisation's ε₁ rises through zero and ε₂, with the free electrons' part, is 0.84. By axis, the lowest plasmons are: 1.47 eV across c and none under 8 eV (a zero at 0.50 eV is too damped) along c.", "Up to 8 eV, the mean ε₂ of the transitions between bands has local peaks of 13 at 2.5 eV and 10 at 6.0 eV. For light polarised across c, the ε₂ of the transitions between bands is already over 1 at 0.3 eV, the lowest energy that is looked at, so no onset is given. But it falls under 1 higher up. Counting only energies below 5 eV, it stays there longest from 1.11 eV, and that stretch ends at 2.02 eV. It stays under 1 from the plasmon up to 2.02 eV, which is a clear window of 0.55 eV.", "At 633 nm, by axis, ε is 7.0 + 0.94i across c and 13 + 2.5i along c. Depending on the polarisation, it reflects 21% across c and 33% along c, a contrast of 12 points.", "Between 0.5 and 5 eV, a small sphere of it in water absorbs with its most prominent peak at 1.29 eV, where its cross-section for each volume is 73 μm² per μm³ and ε is −3.4 + 1.3i for the polarisation that absorbs most. The sphere's plasmon needs ε₁ near −3.5 and a small ε₂.", "From 0.60 eV to 1.41 eV the crystal is hyperbolic: ε₁ is negative for one polarisation and positive for another, and in both larger in size than ε₂. The loss matters least at 1.00 eV, where ε is −13 + 3.1i across c and 6.7 + 0.74i along c. Its lower end is set by the positive ε₁, and just beyond it ε is 2.1 + 2.4i along c. Its upper end is set by the negative ε₁, and just beyond it ε is −0.87 + 0.92i across c."]}, "run_times": {"this_property": ["r²SCAN+rVV10 single point with independent-particle optics (13 atoms, 6×6×6 k-mesh, 249 bands, k·p interpolation between the k-points): 58 s on 16 vCPUs (AMD EPYC)."]}}